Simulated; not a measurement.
{"formula": "CuSeO3", "space_group": "Pnma", "property": "effective masses", "method": {"name": "r²SCAN without spin–orbit coupling or phonons, as the bare bands' conductivity masses, averaged over each edge's carriers at 300 K", "program": "The DFT code and BoltzTraP2 26.3.1", "known_error": "We have no test on magnets, whose masses depend strongly on the functional."}, "notes": ["A carrier's mass is the harmonic mean over directions.", "The distance to the next band is the least at one k-point, among the states within 0.1 eV of the edge.", "A density-of-states mass is that of one band with both spins which would hold as many carriers.", "The moments are held in their order, which a real crystal may have lost at 300 K. Another order, even of nearly the same energy, can halve or double a heavy mass.", "Coordinates of k are in the reciprocal axes of the conventional cell.", "The remaining notes are on the crystal's structure and ground state.", "A real form can lie above another if it is made at high pressure or temperature. DFT can also misrank two forms, as r²SCAN puts rutile above anatase, and hcp Co above bcc.", "r²SCAN binds monovalent Cu in oxides too weakly against divalent Cu and the metal, by about 0.1 eV for each Cu atom in our test against measurement. So it makes Cu₂O unstable against CuO and Cu, though the real one is stable.", "r²SCAN can choose the wrong magnetic order, or give one to a crystal that really has none."], "caution": "Some of these results are doubtful; see the notes after them.", "values": {"electron_mass_mₑ": 1.8, "electron_masses_by_direction_mₑ": {"along b": 0.89, "along c": 3.0, "along a": 3.9}, "electron_density_of_states_mass_mₑ": 1.2, "effective_density_of_conduction_states_at_300_K_per_cm3": 3.2e+19, "conduction_bottom_at": "Γ", "distance_to_the_next_conduction_band_of_its_spin_eV": 0.11, "distance_to_the_conduction_bottom_of_the_other_spin_eV": 3.17, "hole_mass_mₑ": 2.8, "hole_masses_by_direction_mₑ": {"along b": 1.8, "along a": 3.2, "along c": 5.3}, "hole_density_of_states_mass_mₑ": 4.5, "effective_density_of_valence_states_at_300_K_per_cm3": 2.4e+20, "valence_top_at": "near k = (0.29, 0.41, 0.03)", "distance_to_the_next_valence_band_of_its_spin_eV": 0.0, "distance_to_the_valence_top_of_the_other_spin_eV": 0.19}, "structure": {"cell": {"a": 6.073, "b": 7.24, "c": 5.356}, "sites": [["Cu", "4a", 0, 0, 0], ["Se", "4c", 0.0453, 0.25, 0.4937], ["O", "4c", 0.068, 0.25, 0.1664], ["O", "8d", 0.2056, 0.0685, 0.5846]], "relaxed_in": "r²SCAN", "starting_structure": "a calculated one from the Materials Project"}, "ground_state": {"method": "r²SCAN", "program": "dft", "energy_above_hull_meV_per_atom": 16, "magnetic_order": "ferromagnetic"}, "notes_on_the_results": {"notes": ["The gap of these bands, 1.08 eV, is well under HSE06's, 3.11, but HSE06 can overstate the gaps of such compounds, so either may be the nearer.", "The remaining notes are on the crystal's structure and ground state.", "The crystal lies 16 meV per atom above another structure of this formula, one from the Materials Project in space group Pbca.", "Without a U, the gap in r²SCAN of a compound with moments on an open d shell can be several times too narrow."]}, "run_times": {"this_property": ["r²SCAN single point with band energies, 7 runs (20 atoms, 256 k-points, spin-polarised): from 21 s (bands at 54 k-points) to 57 s (bands at 320 k-points) on 16 vCPUs (AMD EPYC), summing to 4.5 min.", "BoltzTraP2, band interpolation and Boltzmann transport (20 atoms, 12 bands, 714 irreducible k-points): 28 s on 4 vCPUs (AMD EPYC).", "Together these used 74 vCPU-minutes."]}}